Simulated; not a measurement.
{"formula": "BaSi(PO4)2", "space_group": "C2/m", "property": "point defect", "of": {"defect": "F on O's site", "site": ["O", "4i", 0.3203, 0, 0.8793]}, "method": {"name": "HSE06 supercell at one k-point, with the atoms held where r²SCAN left them after a search in PBEsol, and corrected for its size", "program": "VASP 6.6.1, with our DFT code for the band gap and the permittivities, and pydefect 0.10.1 for the correction", "known_error": "Twenty donors' levels were 0.13 eV from measured ones on average, but the eight deeper than 0.1 eV were 0.3 off and the worst 1.2."}, "notes": ["The study in r²SCAN has these doubts. A charge more negative than −1 would be unusual for this defect, and isn't counted. Its last electrons may be trapped on the host's atoms beside it. Whether a charge more negative than −1 is stable isn't known, since that turns on an energy that this method can't give. The hybrid ran only on its structures, so a level beside a charge of −3 isn't settled here either.", "Only the nearest neighbours are listed, so longer bonds may be left out.", "The remaining notes are on the crystal's structure and ground state.", "The gap in r²SCAN is typically 20 to 30% too narrow, by our tests."], "caution": "Some of these results are doubtful; see the notes after them.", "structure": {"cell": {"a": 7.902, "b": 4.974, "c": 7.658, "beta": 94.73}, "sites": [["Ba", "2a", 0, 0, 0], ["Si", "2c", 0, 0, 0.5], ["P", "4i", 0.3658, 0, 0.6909], ["O", "4i", 0.2171, 0, 0.5524], ["O", "4i", 0.3203, 0, 0.8793], ["O", "8j", 0.0233, 0.2478, 0.3348]], "relaxed_in": "r²SCAN", "starting_structure": "a calculated one from the Open Quantum Materials Database"}, "values": {"host_band_gap_eV": 7.39, "stable_charges": [1, -1], "further_charges_may_be_stable": true, "transition_levels": [{"charges": "+1/-1", "above_valence_band_eV": 4.27, "below_conduction_band_eV": 3.12}]}, "ground_state": {"method": "r²SCAN", "program": "our DFT code", "energy_above_hull_meV_per_atom": 0, "magnetic_order": "none"}, "notes_on_the_results": {"notes": ["Charges from +1 to −3 were calculated, in a supercell of 96 atoms whose images lie 10.5 Å apart. There, at one mean-value k-point, away from Γ, VASP relaxed 20 defect structures with PBEsol, and then, with r²SCAN, the best at each charge that the defect held. A relaxation stops, often at its first step in the second functional, once it is predicted to gain under 4 meV more in the first or 8 meV in the second, and that gain is counted. One that runs out of steps may have up to 50 meV left. The size correction (after Kumagai and Oba) uses a static permittivity of 7.1 to 9.3 by axis. Of three sites it is on the one that is lowest at a charge of +1, by 0.31 and 0.32 eV in PBEsol. Its other charges were started only there, and on another site its levels may differ.", "VASP then ran HSE06 on five of the defect's structures and on the perfect cell, with the atoms held. Those are the states that were stable in r²SCAN or might become so, and the hybrid hasn't tested any other charge. The valence-band top is the perfect cell's highest level, moved by r²SCAN's step from its k-point to the true top, and the gap of 7.4 eV is HSE06's by our DFT code.", "As the Fermi level rises through the gap, the defect's charge goes from +1 to −1. (+1/−1) lies 4.27 eV above the valence-band top and 3.12 eV below the conduction-band bottom. It takes more than one electron at once (negative U), and there the charge 0 lies 0.88 eV higher.", "Counting from the valence-band top, the study from r²SCAN's energies, in the same gap, has (+1/−1) at 4.19 eV; (−1/−3) at 7.38 eV. Not all of that study's levels are settled.", "At a charge of +1, it has 1 P at 1.60 Å, where O had 1 P at 1.52 Å. At a charge of −1, it has 3 Ba at 2.56 to 2.73 Å, 5 O at 2.72 to 2.93 Å and 2 P at 2.86 to 3.03 Å, where O had 1 P at 1.52 Å, and lies 1.5 Å off the site.", "HSE06 often makes so wide a gap too narrow, by a few tenths of an eV or, in the widest, by over 2 eV, so levels may lie further from one edge or both than is given, and one just inside the true gap may be missed."]}, "run_times": {"this_property": ["Our DFT code, r²SCAN single point (12 atoms, 64 k-points): 7 s on 4 vCPUs (AMD EPYC).", "Our DFT code, HSE06 single point with band energies (12 atoms, 36 k-points, bands at 2 k-points): 30 s on 16 vCPUs (AMD EPYC).", "Our DFT code, r²SCAN single point with band energies (12 atoms, 147 k-points, bands at 4 k-points): 12 s on 4 vCPUs (AMD EPYC).", "Our DFT code, r²SCAN DFPT Γ-point phonons, permittivity and Born charges with their ground state (12 atoms, 64 k-points, further k-points of its own for the field's response): 18 s on 16 vCPUs (AMD EPYC).", "pydefect, finite-size charge corrections, 25 runs: 2 to 3 s each on 4 vCPUs (AMD EPYC), summing to 58 s.", "Its runs, timed or not, include those on the perfect crystal, and the semilocal search for the defect's structures."]}}